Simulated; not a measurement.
{"formula": "La2HfIn9", "space_group": "P4/mmm", "property": "vacancy", "of": {"defect": "La vacancy", "ends_as": "Hf on La's site, 4.5 Å from a vacancy of Hf", "charge": 0}, "method": {"name": "r²SCAN supercell, relaxed in a fixed cell", "program": "dft", "known_error": "In 25 pure metals the vacancy's energy was 0.3 eV from the measured one on average and up to 1.1 eV off; no alloy or metallic compound was checked, and of magnetic compounds only two oxides, whose O vacancies were 0.3 and 0.9 eV too high."}, "notes": ["It is in a supercell of 48 atoms that repeats every 9.4 Å.", "Its cell was run without spin, so no moment was looked for.", "In the compound the chemical potential of La is at most its element's, and wherever it is lower, the vacancy costs less by as much.", "The values leave out spin–orbit coupling."], "caution": "Some of these results are doubtful; see the notes after them.", "structure": {"cell": {"a": 4.684, "c": 13.886}, "sites": [["La", "2g", 0, 0, 0.3236], ["Hf", "1a", 0, 0, 0], ["In", "1c", 0.5, 0.5, 0], ["In", "2e", 0, 0.5, 0.5], ["In", "2h", 0.5, 0.5, 0.33], ["In", "4i", 0, 0.5, 0.1524]], "relaxed_in": "r²SCAN", "starting_structure": "a calculated one, made by putting other elements into a structure from the Materials Project or the Crystallography Open Database and relaxing it with the learned potential PET-OMat"}, "values": {"formation_energy_with_its_atom_put_in_its_element_eV": 2.52, "the_same_with_no_atom_moved_eV": 3.46, "element_as": "double hcp La (space group P6_3/mmc)", "change_of_net_moment_muB": null}, "ground_state": {"method": "r²SCAN", "program": "dft", "energy_above_hull_meV_per_atom": 32, "magnetic_order": "none"}, "notes_on_the_results": {"notes": ["The energy with no atom moved is rough, since it adds the gain by relaxing as found on the relaxation's coarser k-points.", "Relaxing moves the nearest atoms: 12 In by 0.09 Å inwards on average. One Hf atom moves into the empty site and leaves its own, so the defect is an antisite, 4.5 Å from a vacancy of Hf. The distances that shorten by 0.4 Å or more, to under 3.6 Å, are 4 Hf–In from 5.65 to 3.22 Å and 4 Hf–In from 7.33 to 3.34 Å.", "The final run's finer k-points lowered the vacancy's energy by 0.15 eV, which is included. A learned potential (PET-OMat) gave DFT its first guess, and found no other low minimum by pushing the atoms around this vacancy. The potential also relaxed nearby atoms of other elements into the empty site. Only its lowest result was a further starting structure for DFT, with one Hf moved in from 4.5 Å away. That led to the lowest form. A form with the site still empty could persist behind a barrier, which wasn't calculated. Such a search can miss a still lower form. Also relaxed: the same site from its first guess, 0.44 eV higher (its largest move is In's 0.19 Å)."]}, "run_times": {"this_property": ["The learned potential PET-OMat, relaxations of a supercell with a vacancy (47 atoms, 1 defect position): 27 s on 16 vCPUs (AMD EPYC).", "r²SCAN relaxation in a fixed cell (47 atoms, 18 k-points, 4 steps): 38 s on 16 vCPUs (Intel Xeon).", "r²SCAN single point, 2 runs (12 atoms): 12 s (72 k-points) and 42 s (432 k-points) on 4 vCPUs.", "r²SCAN single point, 2 runs (47 atoms): 49 s (18 k-points) and 78 s (108 k-points) on 16 vCPUs.", "r²SCAN relaxation in a fixed cell, 2 runs (18 k-points, 4 steps): 4.8 min (48 atoms) and 6.6 min (47 atoms) on 4 vCPUs (Intel Xeon).", "r²SCAN single point, 2 runs (108 k-points): 5.6 min (48 atoms) and 18 min (47 atoms) on 4 vCPUs (Intel Xeon).", "Together these used 3.2 vCPU-hours.", "Its runs, timed or not, include those on the perfect crystal, but not any shared ones behind its element's energy.", "Besides those, the learned potential PET-OMat, relaxations with an atom of another element moved into the empty site: 6 min on 16 vCPUs (AMD EPYC), for 64 vacancies at once."]}}